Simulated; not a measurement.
{"formula": "Ti2VCl6", "space_group": "C2/m", "property": "relaxed structure and formation energy", "method": {"name": "r²SCAN+U+rVV10 (U = 1.4 eV on Ti and 1 eV on V)", "program": "dft", "known_error": "On oxides and halides with a U in our tests, it missed measured formation enthalpies by 0.03 eV per atom and volumes by 2% on average. Its competing phases and elements may have used any of our builds. Put on one zero, their energies agreed within 0.13 meV per atom in nine of ten, but about one magnetic run in fifty ended in another state."}, "notes": ["A learned potential took the relaxation's first steps, and DFT finished it. No distortion of lower symmetry was looked for, except any that an order of spins or orbitals brings, so the crystal may be unstable against one.", "The hull is built from a list of measured and predicted phases of these elements, in the same method. Most of those were relaxed by a learned potential and then loosely by DFT, which in a few left the potential's cell as it was.", "The energies of the metals with a U, and of O₂, F₂ and Cl₂, each have a shift that is fitted to measured formation enthalpies.", "A label such as Cl1 counts that element's sites, in the structure's order.", "The formation energy is relative to Ti's fitted energy, V's fitted energy and Cl₂'s fitted energy.", "Our list of phases has no other structure of this formula, so none was compared.", "Its gap is called direct or indirect in the zone of the magnetic cell, which is twice as large as the crystal's primitive cell and folds its bands.", "In our tests on five chlorides and bromides, the gap in r²SCAN with a U was up to 1.5 eV too narrow.", "r²SCAN+U+rVV10 can choose the wrong magnetic order, or give one to a crystal that really has none."], "caution": "Some of these results are doubtful; see the notes after them.", "structure": {"cell": {"a": 13.153, "b": 3.684, "c": 8.611, "beta": 104.17}, "sites": [["Ti", "4i", 0.3338, 0, 0.6689], ["V", "2a", 0, 0, 0], ["Cl", "4i", 0.0285, 0, 0.2975], ["Cl", "4i", 0.3033, 0, 0.3635], ["Cl", "4i", 0.3679, 0, 0.9745]], "relaxed_in": "r²SCAN+U+rVV10 (U = 1.4 eV on Ti and 1 eV on V)", "before_relaxation": {"source": "a calculated one from the Alexandria database", "space_group": "C2/m", "cell": {"a": 14.422, "b": 3.327, "c": 9.598, "beta": 116.62}, "sites": [["Ti", "4i", 0.3102, 0, 0.6277], ["V", "2a", 0, 0, 0], ["Cl", "4i", 0.0422, 0, 0.2797], ["Cl", "4i", 0.3187, 0, 0.3796], ["Cl", "4i", 0.3627, 0, 0.9339]]}}, "values": {"formation_energy_eV_per_atom": -1.794, "energy_above_hull_meV_per_atom": 1, "band_gap_eV": 2.1, "gap_is_direct": false, "least_direct_gap_eV": 2.23, "density_g_per_cm3": 2.95, "volume_Å3_per_atom": 22.47, "magnetic_order": "antiferromagnetic", "kind_of_order_is_decided_in_this_method": true, "net_moment_μB_per_formula_unit": 0.0, "dimensions_of_bonding": 2, "is_polar": false, "nearest_neighbours_Å": {"V–Cl": 2.5, "Ti–Cl": 2.55}, "neighbours": {"Ti": "6 Cl (4 at 2.55 and 2 at 2.56 Å) [TiCl₆ octahedron, angles 87 to 93°]", "V": "6 Cl at 2.50 Å [VCl₆ octahedron, angles 85 to 95°]", "Cl1": "1 V at 2.50 Å and 2 Ti at 2.55 Å", "Cl2": "3 Ti (2 at 2.55 and 1 at 2.56 Å)", "Cl3": "2 V at 2.50 Å and 1 Ti at 2.56 Å"}, "shortest_distances_of_other_pairs_Å": {"Ti–V": 3.64, "Ti–Ti": 3.68, "V–V": 3.68}, "lowest_mixture_of_other_formulas": [{"formula": "TiCl2", "space_group": "P-3m1", "share_of_atoms": 0.667, "formation_energy_eV_per_atom": -1.881, "structure_is_from": "the Materials Project"}, {"formula": "VCl2", "space_group": "P-3m1", "share_of_atoms": 0.333, "formation_energy_eV_per_atom": -1.623, "structure_is_from": "the Materials Project"}], "energy_above_that_mixture_meV_per_atom": 1}, "notes_on_the_results": {"notes": ["The crystal's relaxation moved far from the starting structure.", "Through its 6 Cl, Ti shares edges with 4 Ti and 2 V. Through its 6 Cl, V shares edges with 4 Ti and 2 V.", "The strongest bonds, judged by their lengths, form layers, and the shortest contact between those is Cl–Cl at 3.65 Å.", "Occupations of the d shells' natural orbitals, out of 1 for each spin, with U = 1.4 eV on Ti and 1 eV on V: Ti, majority 0.98, 0.97, 0.14 × 2, 0.06 and minority 0.13 × 2, 0.04 × 3; V, majority 0.99 × 2, 0.98, 0.16 × 2 and minority 0.13 × 2, 0.04 × 2, 0.03.", "The electrons with a U may settle in several states, and this is the lowest that a search found in this cell."]}, "run_times": {"relaxation_and_ground_state": ["The learned potential PET-OMat, first guess at the structure, which DFT may not use (9 atoms): 9 s on 4 vCPUs (AMD EPYC).", "r²SCAN+U+rVV10 single point, 26 runs: from 9 s (9 atoms, 36 k-points, spin-polarised, light settings) to 2.4 min (9 atoms, 54 k-points, spin-polarised) on 4 vCPUs, summing to 11 min.", "r²SCAN+U+rVV10 single point, 15 runs (spin-polarised, light settings): from 5 s (9 atoms, 108 k-points) to 22 s (18 atoms, 18 k-points) on 16 vCPUs, summing to 2.5 min.", "r²SCAN+U+rVV10 search for the lowest filling of the orbitals, 3 runs (spin-polarised, light settings): from 38 s (18 atoms, 12 k-points) to 3.9 min (9 atoms, 24 k-points) on 4 vCPUs, summing to 6.2 min.", "r²SCAN+U+rVV10 single point (9 atoms, 54 k-points, spin-polarised): 78 s on 4 vCPUs (AMD EPYC).", "r²SCAN+U+rVV10 single point (18 atoms, 60 k-points, spin-polarised, light settings): 51 s on 16 vCPUs (Intel Xeon).", "r²SCAN+U+rVV10 relaxation (9 atoms, 108 k-points, spin-polarised, 19 steps): 14 min on 16 vCPUs (Intel Xeon).", "r²SCAN+U+rVV10 relaxation, 6 runs (spin-polarised): from 17 s (18 atoms, 120 k-points, 2 steps) to 66 s (9 atoms, 120 k-points, 10 steps) on 16 vCPUs, summing to 2.8 min.", "r²SCAN+U+rVV10 single point with band energies, 2 runs (18 atoms, 120 k-points, spin-polarised): 45 s (bands at 35 k-points) and 51 s (bands at 61 k-points) on 16 vCPUs (Intel Xeon).", "Together these used 7.0 vCPU-hours."]}}